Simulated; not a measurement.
{"molecule": "AlCl3(thf)", "what": "The cross section and rate for the ionisation of trichloro(tetrahydrofuran)aluminium by electrons, with its polarisability, in the gas", "formula": "C4H8AlCl3O", "ligands": {"thf": "tetrahydrofuran"}, "about": "Each species is calculated as one molecule in vacuum, in its lowest form found. Molecules are chosen to fill series, and some have never been made.", "series": ["The ions of MCl3(thf), in the gas", "The ions of Al(thf)X3, in the gas", "The ions of AlCl3L (L neutral), in the gas"], "method": {"structure": "The lowest form found of the neutral, a singlet, from starts that the learned potential OrbMol-v2 proposed. It was relaxed in ωB97X-D3(BJ), in PySCF.", "cross_section": "The binary-encounter-Bethe (BEB) model of Kim and Rudd (Phys. Rev. A 50, 3954), a formula with no fitted constant, on the binding and kinetic energies of Hartree–Fock orbitals from PySCF 2.15.1. Those are in def2-TZVP. The level with the largest share (95%) of the orbital that ωB97X-D3(BJ)'s ion lacks is moved to ωB97M-V's vertical ionisation energy, as is any that lies above that, and the others keep Hartree–Fock's energies, which are often too deep. The rates depend strongly on those levels, so they're rougher than the peak. It's the total over all the ions that a collision gives, but leaves out excitation followed by autoionisation. Orbitals of like energies are listed together. Atoms beyond Ne have that basis uncontracted, and SBKJC core potentials, after Huo and Kim (Chem. Phys. Lett. 319, 576). Ionisation from those cores is left out.", "on_G₀W₀'s_levels": "The same sum, on ωB97X-D3(BJ)'s orbitals in that basis, with their binding energies from PySCF's G₀W₀ (density-fitted, by analytic continuation), and with no level moved. Each estimates a band of the photoelectron spectrum, without spin–orbit coupling, though beyond about 20 eV a real band often breaks up into satellites. Levels that DFT puts deeper than 40 eV only keep DFT's energies, and are marked so. A level's make-up is Löwdin's, in the free atoms' orbitals.", "dipole_and_polarisability": "ωB97M-V without its VV10 term, in PySCF, with all electrons in x2c-TZVPPall and diffuse functions. The polarisability is the electronic part alone, from the dipole in small static fields."}, "checks_against_measurements": ["On 13 measured peak cross sections of main-group molecules (etchants, CO2 and halides of Si, Ga, Ge and Sn), BEB on Hartree–Fock's levels is off by a mean of 1.54 Å² (20.6%), and it misses the limits that were set beforehand (20% in values, 50% in their differences, and 85% of those with the right sign). Its mean signed error is -9.8%, and its largest is 3.71 Å². Its differences between related molecules are 38% off, and 10 of the 11 that are clearly not zero have the right sign. On those 13, BEB on G₀W₀'s levels is off by 22.7%, and misses the limits too. On 7 more (alcohols, oxides of nitrogen and C2H2), which are too few to judge, the two are off by 12.5% and 20.6%, or 16.1% and 19.5% with a rough value for SiMe4.", "The rates, and the cross sections away from the peak, aren't checked.", "On 240 measured photoelectron bands up to 20 eV, of 50 small closed-shell molecules with no metal (matched in order), G₀W₀ is off by a mean of 0.24 eV (1.6%) and at most 1.0 eV, which passes the limit of 3% that was set beforehand. On 58 measured first bands of closed shells, many with heavy atoms, G₀W₀ is off by a mean of 0.15 eV (1.3%) and at most 0.5 eV, which passes the limit of 3% that was set beforehand. Radicals' aren't checked.", "On 16 measured polarisabilities (of hydrides, halides, three metallocenes and OsO4), ωB97M-V is off by a mean of 0.31 Å³ (3.6%), which passes the limit of 6% that was set beforehand, as do its trends. It had no case like this one, so this counts as unchecked."], "vertical_ionisation_energy_eV": {"ωB97M-V": 10.74, "PBE0-D3(BJ)": 10.24, "r²SCAN-D4": 9.94, "B2GP-PLYP-D3(BJ)": 10.74, "CCSD(T)": 10.93}, "Hartree–Fock_orbitals_[binding_eV,kinetic_eV,electrons]": [[11.6, 24.0, 2, "moved to the ionisation energy"], [12.0, 23.6, 4], [12.4, 23.0, 6], [13.4, 32.8, 2], [13.6, 23.0, 2], [13.9, 36.5, 2], [14.2, 29.8, 2], [14.6, 35.9, 2], [15.0, 32.5, 2], [15.1, 28.2, 2], [16.3, 36.7, 2], [17.0, 38.3, 2], [17.6, 27.2, 2], [18.1, 42.8, 2], [20.3, 34.2, 2], [20.8, 36.5, 2], [23.4, 37.5, 2], [23.8, 41.6, 2], [28.6, 27.3, 4], [28.9, 14.3, 4], [30.4, 39.7, 2], [39.7, 66.9, 2], [307.5, 436.0, 8], [562.0, 794.4, 2]], "BEB_cross_section_Å²": {"12 eV": 0.171, "15 eV": 2.23, "20 eV": 7.13, "30 eV": 14.3, "50 eV": 20.5, "70 eV": 21.9, "100 eV": 21.4, "200 eV": 16.9, "500 eV": 9.89, "1000 eV": 5.98}, "its_peak": {"eV": 75, "Å²": 22.0}, "BEB_rate_coefficient_for_Maxwellian_electrons_m³_per_s": {"kT = 2 eV": {"value": 3.1e-16, "with_the_methods'_highest_and_lowest_ionisation_energies": [3e-16, 3.6e-16]}, "kT = 3 eV": {"value": 3.2e-15, "with_the_methods'_highest_and_lowest_ionisation_energies": [3.1e-15, 3.5e-15]}, "kT = 5 eV": {"value": 2.4e-14, "with_the_methods'_highest_and_lowest_ionisation_energies": [2.4e-14, 2.6e-14]}, "kT = 10 eV": {"value": 1.4e-13, "with_the_methods'_highest_and_lowest_ionisation_energies": [1.4e-13, 1.4e-13]}}, "on_G₀W₀'s_levels": {"G₀W₀_levels_[binding_eV,kinetic_eV,electrons,make-up]": [[11.0, 24.3, 2, "100% Cl 3p"], [11.4, 24.2, 4, "96% Cl 3p"], [11.7, 23.9, 6, "92% Cl 3p"], [12.3, 45.7, 2, "40% O 2p, 25% Cl 3p"], [12.9, 23.4, 2, "82% Cl 3p"], [13.0, 26.2, 2, "69% Cl 3p"], [13.5, 29.9, 2, "50% C 2p, 43% H 1s"], [13.7, 37.2, 2, "77% C 2p"], [14.1, 30.2, 2, "48% Cl 3p, 21% C 2p"], [14.1, 34.1, 2, "64% C 2p, 20% H 1s"], [15.2, 35.5, 2, "39% C 2p, 20% O 2p"], [15.8, 36.8, 2, "45% C 2p, 24% H 1s"], [16.4, 27.7, 2, "66% C 2p, 30% H 1s"], [16.6, 43.7, 2, "38% C 2p, 35% O 2p"], [18.5, 31.8, 2, "54% C 2p, 22% O 2p"], [19.0, 35.5, 2, "36% C 2p, 34% O 2p"], [21.2, 38.9, 2, "32% C 2p, 28% C 2s"], [21.4, 42.7, 2, "34% C 2s, 26% H 1s"], [24.3, 19.9, 2, "71% Cl 3s"], [24.4, 14.4, 4, "84% Cl 3s"], [25.2, 36.3, 2, "42% C 2s"], [26.5, 41.0, 2, "53% C 2s"], [33.9, 66.7, 2, "60% O 2s"], [281.5, 435.5, 8, "99% C 1s", "DFT's"], [525.5, 793.8, 2, "100% O 1s", "DFT's"]], "BEB_cross_section_Å²": {"12 eV": 0.349, "15 eV": 3.15, "20 eV": 8.75, "30 eV": 16.8, "50 eV": 23.4, "70 eV": 24.7, "100 eV": 23.8, "200 eV": 18.7, "500 eV": 10.8, "1000 eV": 6.52}, "its_peak": {"eV": 72, "Å²": 24.7}, "BEB_rate_coefficient_for_Maxwellian_electrons_m³_per_s": {"kT = 2 eV": 4.2e-16, "kT = 3 eV": 4.1e-15, "kT = 5 eV": 3e-14, "kT = 10 eV": 1.7e-13}, "agreement": "Its first level, at 11.01 eV, is 2% above ωB97M-V's vertical ionisation energy without its spin–orbit shift. Its peak is 12% above that on Hartree–Fock's levels, and its rate at kT = 3 eV is 30% above theirs."}, "in_ωB97M-V": {"dipole_moment_D": 7.42, "mean_polarisability_Å³": 16.7}, "atoms_in_ωB97X-D3(BJ)_Å": "Al 0.000 0.000 0.000; Cl -1.183 -0.609 -1.649; Cl 1.453 -1.396 0.609; Cl -1.040 1.038 1.507; C 1.256 3.215 -2.227; C 1.707 1.957 -2.975; C 1.988 0.980 -1.845; O 1.033 1.359 -0.796; C 0.398 2.645 -1.111; H 0.688 3.913 -2.857; H 2.123 3.753 -1.811; H 0.893 1.573 -3.610; H 2.593 2.118 -3.604; H 2.993 1.090 -1.413; H 1.811 -0.073 -2.100; H -0.632 2.435 -1.437; H 0.380 3.230 -0.184", "run_times": ["ωB97X-D3(BJ) relaxations of a neutral species, with its vibrations, and its single points in four functionals and with spin–orbit coupling, and its ions at that structure, its Hartree–Fock orbitals and its dipole in small fields, in PySCF (17 atoms): 1,181 s on 8 vCPUs (AMD EPYC).", "ωB97X-D3(BJ) single points of a neutral and its cation, with the neutral's Hartree–Fock orbitals and G0W0 levels, in PySCF (17 atoms): 304 s on 8 vCPUs (AMD EPYC)."]}